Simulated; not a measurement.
{"formula": "CsPbF3", "space_group": "Pm-3m", "property": "Seebeck coefficient against doping and temperature", "of": {"carriers": "electrons"}, "method": {"name": "Boltzmann equation at a constant relaxation time, on r²SCAN's bands with spin–orbit coupling", "program": "The DFT code and BoltzTraP2 26.3.1", "known_error": "In our only tests with gaps over 1 eV in r²SCAN, on three oxides and TiCoSb, whose gaps reach 2.2 eV, it fell short of all 14 measured coefficients, typically by a third."}, "notes": ["BoltzTraP2 interpolated the bands from 45 k-points that symmetry leaves distinct, and misses further points near the edges by about 1 meV.", "Each mass is that of one parabolic band with as many electrons and the same conductivity or Seebeck coefficient.", "While one sign of carrier conducts, the coefficient depends on how the relaxation time changes with energy, and not on its length. The second set of values has scattering in proportion to the density of states, which in doped crystals missed measurements by more, nearly always falling short, and sometimes had the wrong sign.", "The highest power factor is sought among the dopings of 10¹⁷ to 10²¹ per cm³ that give the coefficient the carriers' own sign, and leave the Fermi level within 0.5 eV of the gap.", "Doping only moves the Fermi level in the static crystal's bands, which is crude at 10²¹ per cm³. Phonon drag and polarons are left out, and whether the crystal can be so doped or so heated isn't calculated.", "The remaining notes are on the crystal's structure and ground state.", "A real form can lie above another if it is made at high pressure or temperature. DFT can also misrank two forms, as r²SCAN puts rutile above anatase, and hcp Co above bcc.", "Without spin–orbit coupling, the gap in r²SCAN of a halide of Tl or Pb is typically about 10% too narrow.", "With spin–orbit coupling a gap in r²SCAN is usually too narrow, so it needn't be nearer the real one than the gap without."], "caution": "Some of these results are doubtful; see the notes after them.", "values": {"net_doping_per_cm3": [1e+18, 1e+19, 1e+20, 1e+21], "seebeck_coefficient_microvolt_per_K": {"300 K": [-371, -185, -57, null], "600 K": [-465, -271, -108, null], "900 K": [-522, -326, -149, null]}, "seebeck_coefficient_with_scattering_by_density_of_states_microvolt_per_K": {"300 K": [-319, -140, -29, null], "600 K": [-409, -217, -63, null], "900 K": [-462, -267, -95, null]}, "conductivity_over_relaxation_time_1e18_per_ohm_m_s": {"300 K": [0.069, 0.68, 6.0, null], "600 K": [0.065, 0.64, 5.8, null], "900 K": [0.06, 0.6, 5.5, null]}, "fermi_level_above_the_conduction_band_bottom_eV": {"300 K": [-0.05, 0.03, 0.18, null], "600 K": [-0.15, -0.02, 0.17, null], "900 K": [-0.28, -0.09, 0.14, null]}, "conductivity_mass_in_electron_masses": {"300 K": [0.41, 0.41, 0.47, null], "600 K": [0.44, 0.44, 0.49, null], "900 K": [0.47, 0.47, 0.51, null]}, "seebeck_mass_in_electron_masses": {"300 K": [0.39, 0.39, 0.41, null], "600 K": [0.4, 0.4, 0.42, null], "900 K": [0.41, 0.42, 0.43, null]}, "highest_power_factor_over_relaxation_time_1e10_W_per_m_K2_s": {"300 K": 2.5, "600 K": 6.8, "900 K": 12}, "doping_at_that_power_factor_per_cm3": {"300 K": 2e+19, "600 K": 6e+19, "900 K": 1e+20}, "seebeck_coefficient_at_that_power_factor_microvolt_per_K": {"300 K": -134, "600 K": -134, "900 K": -132}, "gap_of_these_bands_eV": 2.07}, "structure": {"cell": {"a": 4.832}, "sites": [["Cs", "1a", 0, 0, 0], ["Pb", "1b", 0.5, 0.5, 0.5], ["F", "3c", 0, 0.5, 0.5]], "relaxed_in": "r²SCAN", "starting_structure": "a measured one from the Crystallography Open Database"}, "ground_state": {"method": "r²SCAN", "program": "dft", "energy_above_hull_meV_per_atom": 13, "magnetic_order": "none"}, "notes_on_the_results": {"notes": ["The bands have a gap of 2.07 eV, against a gap of 3.18 eV without spin–orbit coupling.", "Within 0.3 eV of their bottom, the conduction bands have minima at R (one valley). Valleys with a barrier of under 15 meV between them count as one.", "A null Seebeck coefficient at one doping is where the Fermi level would lie over 0.5 eV beyond the gap, which wasn't calculated.", "The remaining notes are on the crystal's structure and ground state.", "The crystal lies 13 meV per atom above another structure of this formula, one built by analogy with a form of CsSnF₃, in space group Pnma."]}, "run_times": {"this_property": ["r²SCAN+SOC single point with band energies, 3 runs (5 atoms, 5×5×5 k-mesh): from 8 s (bands at 8 k-points) to 12 s (bands at 33 k-points) on 4 vCPUs (Intel Xeon), summing to 32 s.", "BoltzTraP2, band interpolation and Boltzmann transport (5 atoms, 2 bands, 45 irreducible k-points): 4 s on 4 vCPUs (AMD EPYC).", "BoltzTraP2, band interpolation and search for valleys (5 atoms, 2 bands, 45 irreducible k-points): 2 s on 4 vCPUs (AMD EPYC).", "Together these used 2.5 vCPU-minutes."]}}